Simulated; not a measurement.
{"formula": "K8As2Te", "space_group": "Immm", "property": "spin–orbit splittings at the band edges", "method": {"name": "r²SCAN with spin–orbit coupling", "program": "dft", "known_error": "In our tests on 11 semiconductors with no atom heavier than tellurium, r²SCAN's split-off energies were typically 5% under the measured ones (in Carrier and Wei, arXiv:cond-mat/0403409), while its gaps are usually too narrow, and its spin splittings have had only one test against measurement (Sakano et al., arXiv:1205.3005)."}, "notes": ["The bands, and so the gap, were made self-consistent with spin–orbit coupling, with no atom moved.", "The crystal has an inversion, which with time reversal keeps every level twofold, so no band's spins are split.", "Coordinates of k are in the reciprocal axes of the conventional cell.", "The remaining notes are on the crystal's structure and ground state.", "Without spin–orbit coupling, a narrow gap in r²SCAN+rVV10 of a compound of Sb, Te, Hg or Tl can be too wide as well as too narrow."], "values": {"r²SCAN_gap_without_the_coupling_eV": 0.96, "r²SCAN_gap_with_the_coupling_eV": 0.94, "valence_top_at": "zone-boundary point k = (0, 0, 1)", "conduction_bottom_at": "Γ", "valence_spin_splitting_meV": 0, "valence_spin_splitting_coefficient_α_eV_Å": 0, "conduction_spin_splitting_meV": 0, "conduction_spin_splitting_coefficient_α_eV_Å": 0}, "structure": {"cell": {"a": 5.545, "b": 8.307, "c": 16.807}, "sites": [["K", "4g", 0, 0.2954, 0], ["K", "4i", 0, 0, 0.1713], ["K", "8l", 0, 0.2267, 0.3398], ["As", "4j", 0.5, 0, 0.3186], ["Te", "2b", 0, 0.5, 0.5]], "relaxed_in": "r²SCAN+rVV10", "starting_structure": "a calculated one from the Alexandria database"}, "ground_state": {"method": "r²SCAN+rVV10", "program": "dft", "energy_above_hull_meV_per_atom": 2, "magnetic_order": "none"}, "notes_on_the_results": {"notes": ["Without the coupling, neither edge is a threefold level that lies clear of the other bands, so no split-off energy is given."]}, "run_times": {"this_property": ["r²SCAN single point, 2 runs (11 atoms): 7 s (24 k-points) and 13 s (120 k-points) on 4 vCPUs (Intel Xeon).", "r²SCAN single point with band energies (11 atoms, 60 k-points, bands at 78 k-points): 7 s on 16 vCPUs (AMD EPYC).", "r²SCAN single point with band energies, 2 runs (11 atoms, 60 k-points): 17 s (bands at 18 k-points) and 23 s (bands at 15 k-points) on 4 vCPUs (Intel Xeon).", "r²SCAN+SOC single point with band energies (11 atoms, 48 k-points, with a search for the band edges over many further k-points): 12 s on 16 vCPUs (AMD EPYC).", "Together these used 9.1 vCPU-minutes."]}}